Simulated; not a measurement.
{"formula": "Hf4Ni2AsP", "space_group": "Pm", "property": "relaxed structure and formation energy", "method": {"name": "r²SCAN", "program": "dft", "known_error": "On compounds other than oxides and halides in our tests, it missed measured formation enthalpies by 0.06 eV per atom and volumes by 1.6% on average. Its competing phases and elements may have used any of our builds. Put on one zero, their energies agreed within 0.13 meV per atom in nine of ten, but about one magnetic run in fifty ended in another state."}, "notes": ["A learned potential took the relaxation's first steps, and DFT finished it. No distortion of lower symmetry was looked for, except any that an order of spins or orbitals brings, so the crystal may be unstable against one.", "The values with spin–orbit coupling rest on a further run, with no atom moved. All the others leave it out.", "The hull is built from a list of measured and predicted phases of these elements, in the same method. Most of those were relaxed by a learned potential and then loosely by DFT, which in a few left the potential's cell as it was.", "In our tests the cohesive energies of 22 transition metals missed by 0.4 eV per atom on average, and a compound carries its elements' errors in proportion.", "The states at the Fermi level are averaged over about 0.1 eV.", "A label such as Hf1 counts that element's sites, in the structure's order.", "Our list of phases has no other structure of this formula, so none was compared."], "structure": {"cell": {"a": 5.204, "b": 3.611, "c": 7.476, "beta": 109.44}, "sites": [["Hf", "1a", 0, 0, 0], ["Hf", "1a", 0.4937, 0, 0.503], ["Hf", "1b", 0.0727, 0.5, 0.6577], ["Hf", "1b", 0.5492, 0.5, 0.1369], ["Ni", "1a", 0.4291, 0, 0.8655], ["Ni", "1b", 0.1486, 0.5, 0.2781], ["As", "1a", 0.9171, 0, 0.365], ["P", "1b", 0.6411, 0.5, 0.7836]], "relaxed_in": "r²SCAN", "before_relaxation": {"source": "a calculated one from the Open Quantum Materials Database", "space_group": "Pm", "cell": {"a": 5.23, "b": 3.633, "c": 7.501, "beta": 109.74}, "sites": [["Hf", "1a", 0, 0, 0], ["Hf", "1a", 0.4928, 0, 0.5033], ["Hf", "1b", 0.0718, 0.5, 0.659], ["Hf", "1b", 0.5487, 0.5, 0.1372], ["Ni", "1a", 0.4282, 0, 0.8658], ["Ni", "1b", 0.1469, 0.5, 0.278], ["As", "1a", 0.9151, 0, 0.3663], ["P", "1b", 0.6423, 0.5, 0.7836]]}}, "values": {"formation_energy_eV_per_atom": -0.947, "energy_above_hull_meV_per_atom": 3, "cohesive_energy_eV_per_atom": 6.07, "band_gap_eV": 0.0, "states_at_fermi_level_per_eV_per_atom": 0.52, "unenhanced_sommerfeld_coefficient_mJ_per_K2_per_mol_of_atoms": 1.23, "density_g_per_cm3": 11.75, "volume_Å3_per_atom": 16.56, "magnetic_order": "none", "formation_energy_with_spin_orbit_eV_per_atom": -0.948, "band_gap_with_spin_orbit_eV": 0.0, "states_at_fermi_level_with_spin_orbit_per_eV_per_atom": 0.52, "dimensions_of_bonding": 3, "is_polar": true, "nearest_neighbours_Å": {"Ni–P": 2.3, "Ni–As": 2.38, "Hf–Ni": 2.63, "Hf–P": 2.68}, "neighbours": {"Hf1": "4 Ni (2 at 2.67, 1 at 2.74 and 1 at 2.80 Å), 2 P at 2.71 Å, 1 As at 2.90 Å and 8 Hf at 3.24 to 3.61 Å", "Hf2": "2 P at 2.68 Å, 3 Ni (2 at 2.70 and 1 at 2.84 Å), 2 As at 2.73 and 2.83 Å and 8 Hf (2 at 3.33, 4 at 3.37 and 2 at 3.61 Å)", "Hf3": "3 Ni (2 at 2.68 and 1 at 2.99 Å), 2 P at 2.71 and 2.79 Å, 2 As at 2.74 Å and 9 Hf at 3.26 to 3.62 Å", "Hf4": "4 Ni (3 at 2.63 and 1 at 2.94 Å), 2 As at 2.77 Å, 1 P at 2.84 Å and 9 Hf at 3.24 to 3.62 Å", "Ni1": "2 P at 2.30 Å (103° apart) and 7 Hf at 2.63 to 2.84 Å", "Ni2": "2 As at 2.38 Å (99° apart) and 7 Hf at 2.63 to 2.99 Å", "As": "2 Ni at 2.38 Å (99° apart) and 7 Hf at 2.73 to 2.90 Å", "P": "2 Ni at 2.30 Å (103° apart) and 7 Hf at 2.68 to 2.84 Å"}, "shortest_distances_of_other_pairs_Å": {"Ni–Ni": 3.61}, "lowest_mixture_of_other_formulas": [{"formula": "Hf2NiAs", "space_group": "P2_1/m", "share_of_atoms": 0.5, "formation_energy_eV_per_atom": -0.86, "structure_is_by_analogy": true}, {"formula": "Hf2NiP", "space_group": "P2_1/m", "share_of_atoms": 0.5, "formation_energy_eV_per_atom": -1.039, "structure_is_from": "the Materials Project"}], "energy_above_that_mixture_meV_per_atom": 3}, "notes_on_the_results": {"notes": ["Through its 1 As and 2 P, Hf1 shares edges with 3 Hf, and corners with 12 Hf (Hf–P/As–Hf 74 to 151°). Through their 2 As and 2 P, Hf2 and Hf3 each share edges with 5 Hf, and corners with 14 Hf (Hf–As/P–Hf 74 to 152°). Through its 2 As and 1 P, Hf4 shares edges with 3 Hf, and corners with 12 Hf (Hf–As/P–Hf 76 to 152°). That count leaves out Ni.", "The formation energy is relative to hcp Hf, ferromagnetic fcc Ni, black As (not its usual form) and black P (measured enthalpies usually start from red P or else from white P, which lies higher).", "No lower state came from starting with parallel or opposed spins."]}, "run_times": {"relaxation_and_ground_state": ["The learned potential PET-OMat, first guess at the structure, which DFT may not use (8 atoms): 11 s on 4 vCPUs (AMD EPYC).", "r²SCAN single point, 7 runs (8 atoms): from 21 s (240 k-points, light settings) to 72 s (240 k-points, spin-polarised, light settings) on 4 vCPUs (AMD EPYC), summing to 4.8 min.", "r²SCAN single point, 5 runs: from 22 s (8 atoms, 672 k-points) to 41 s (16 atoms, 120 k-points, spin-polarised, light settings) on 16 vCPUs (AMD EPYC), summing to 2.9 min.", "r²SCAN relaxation (8 atoms, 270 k-points, 6 steps): 22 s on 16 vCPUs (AMD EPYC).", "r²SCAN single point with band energies (8 atoms, 324 k-points, bands at 465 k-points): 32 s on 16 vCPUs (AMD EPYC).", "r²SCAN single point with density of states (8 atoms, 144 k-points, 1,152-point k-mesh for the density of states): 18 s on 16 vCPUs (AMD EPYC).", "r²SCAN+SOC single point with density of states (8 atoms, 144 k-points, 1,152-point k-mesh for the density of states): 67 s on 16 vCPUs (AMD EPYC).", "Together these used 1.7 vCPU-hours."]}}